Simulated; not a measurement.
{"formula": "CsI", "space_group": "Pm-3m", "property": "relaxed structure and ground state", "method": {"name": "MS2", "program": "VASP 6.6.1", "in_general": "The crystal is relaxed with density functional theory in VASP, a plane-wave PAW code, using MS2, a meta-GGA functional, with spin. DFT starts from a learned potential's guess (PET-MAD or PET-OMat) where that lies near the starting structure, and from the starting structure too where the guess goes far. A few collinear magnetic orders are tried wherever a moment survives, and the relaxation keeps the starting symmetry unless such an order lowers it. All this is at 0 K, for perfectly ordered crystals, without zero-point energy, spin–orbit coupling, a Hubbard U or long-range dispersion forces. VASP gives the energies, forces and stresses, and our own optimiser moves the atoms and the cell, with the stress corrected for the finite cutoff. In our tests, runs on one structure settled in states up to 0.17 eV per atom apart, and volumes were up to 8% too small.", "caveats": ["Spin–orbit coupling, which is left out, may narrow this gap. In our tests on 207 iodides, pooled over methods from PBE and r²SCAN to hybrids and G₀W₀, it took 0.2 eV off the gap in the median, and up to 0.5."]}, "structure": {"cell": {"a": 4.606}, "sites": [["Cs", "1a", 0, 0, 0], ["I", "1b", 0.5, 0.5, 0.5]], "relaxed_in": "MS2", "starting_structure": "a measured one from the Crystallography Open Database", "before_relaxation": {"space_group": "Pm-3m", "cell": {"a": 4.567}, "sites": [["Cs", "1a", 0, 0, 0], ["I", "1b", 0.5, 0.5, 0.5]]}}, "values": {"volume_Å3_per_atom": 48.87, "density_g_per_cm3": 4.41, "formation_energy_eV_per_atom": -1.637, "band_gap_eV": 4.57, "least_direct_gap_eV": 4.66, "magnetic_order": "none"}, "measured": ["Measured at an unlisted temperature: a = 4.567 Å (Wyckoff, Crystal Structures, volume 1, 1963; COD 9008790). The relaxed volume is 2.6% larger."], "notes_on_the_results": {"notes": ["Relaxed CsI: space group Pm-3m, 2 atoms in the primitive cell, 48.87 Å³ per atom, 4.41 g/cm³", "Neighbours: Cs has 8 I at 3.99 Å [CsI₈ cube]. I has 8 Cs at 3.99 Å.", "Formation energy: −1.637 eV per atom, from bcc Cs (space group Im-3m) and solid I₂ (space group Cmce).", "Magnetism: no moments survive from a start with parallel spins.", "Band gap (MS2): 4.57 eV, indirect, from M to Γ. The least direct gap is 4.66 eV, at Γ. Spin–orbit coupling, which is left out, may narrow this gap. In our tests on 207 iodides, pooled over methods from PBE and r²SCAN to hybrids and G₀W₀, it took 0.2 eV off the gap in the median, and up to 0.5."]}, "run_times": {"this_calculation": ["VASP, MS2 single point (2 atoms, 54 k-points, spin-polarised, light settings): 18 s on 4 vCPUs (Intel Xeon).", "The learned potential PET-OMat, finite-difference Hessian to precondition DFT's relaxation, 2 runs (2 atoms): 7 to 8 s each on 4 vCPUs.", "VASP, MS2 relaxation, 2 runs (2 atoms, 3 steps): 40 s (54 k-points) and 59 s (256 k-points) on 4 vCPUs (Intel Xeon).", "VASP, MS2 single point with band energies (2 atoms, 5×5×5 k-mesh, bands at 71 k-points): 64 s on 4 vCPUs (Intel Xeon).", "Together these used 13 vCPU-minutes."]}}